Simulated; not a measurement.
{"material": "amorphous Ge₁₁Sb₁₀Te₇₉", "nominal_atomic_percent": {"Ge": 11.0, "Sb": 10.0, "Te": 79.0}, "how_its_cells_were_made": "A learned potential (a NEP) cooled 6 melts of about 100 atoms (starting temperature 1200 K) at 0.7 K/ps, under 0.3 GPa, and another, PET-MAD, annealed them. VASP, in r²SCAN+rVV10 without spin, then relaxed each glass's atoms and volume at 0 K. The melts were cooled under a load, which was chosen to bring six trial glasses near their measured densities. So fast a quench leaves more disorder than a real glass has, and the composition may really crystallise or unmix.", "cell": "Number 6 of 6. One cell's values scatter about the glass's.", "atoms_in_the_cell": {"Ge": 11, "Sb": 10, "Te": 79}, "structure": {"method": "A learned potential's quench, last relaxed in r²SCAN+rVV10 by our DFT code.", "cubic_cell_side_angstrom": 15.189, "positions_angstrom": {"Ge": [[10.3, 8.86, 7.6], [6.22, 0.68, 0.2], [13.84, 6.69, 5.87], [2.9, 6.05, 12.92], [10.18, 0.3, 7.81], [5.52, 13.58, 3.12], [5.23, 9.57, 2.36], [1.73, 10.94, 1.95], [14.88, 12.08, 12.1], [5.31, 10.65, 8.06], [8.08, 9.03, 10.33]], "Sb": [[11.84, 2.77, 5.22], [7.75, 8.55, 4.92], [5.16, 3.34, 2.98], [1.44, 10.22, 8.25], [10.08, 0.27, 14.78], [3.04, 7.28, 8.48], [6.36, 4.13, 13.22], [5.25, 1.64, 9.59], [1.34, 0.25, 8.96], [6.39, 5.83, 1.96]], "Te": [[0.94, 8.7, 0.75], [8.6, 14.58, 9.74], [7.53, 3.45, 7.95], [10.72, 6.21, 3.11], [4.33, 0.11, 4.8], [11.74, 3.01, 13.47], [2.32, 5.45, 6.46], [4.74, 11.35, 4.26], [5.52, 4.44, 5.67], [8.3, 7.33, 8.1], [14.25, 9.57, 12.23], [3.65, 14.98, 11.26], [14.45, 11.86, 3.52], [2.11, 8.36, 11.97], [11.9, 12.06, 2.39], [11.18, 3.52, 2.54], [13.97, 2.07, 14.8], [7.82, 9.35, 2.16], [11.31, 5.71, 6.02], [10.43, 9.47, 5.03], [3.2, 2.18, 7.76], [14.68, 3.13, 4.7], [13.41, 8.3, 1.32], [8.94, 12.98, 0.8], [2.0, 13.93, 5.2], [15.12, 1.69, 10.93], [8.13, 14.03, 3.38], [12.51, 10.63, 0.09], [8.79, 5.37, 11.66], [8.98, 11.89, 12.95], [14.99, 4.96, 7.75], [7.43, 9.57, 13.56], [12.52, 8.1, 8.84], [13.99, 9.37, 5.09], [6.32, 14.62, 8.19], [7.99, 5.57, 4.41], [7.42, 0.54, 13.04], [3.33, 12.4, 8.05], [13.62, 13.6, 13.84], [5.24, 5.99, 9.73], [11.65, 10.61, 11.71], [14.35, 0.6, 7.07], [4.51, 2.62, 15.03], [2.14, 12.23, 13.01], [1.07, 13.09, 0.26], [4.76, 8.59, 6.57], [14.08, 11.4, 7.83], [14.24, 13.31, 9.86], [0.27, 14.99, 3.17], [14.62, 5.67, 3.58], [12.13, 5.53, 14.73], [11.66, 15.07, 4.27], [9.17, 3.0, 10.34], [12.29, 1.76, 8.61], [6.5, 13.2, 12.23], [14.11, 5.94, 12.78], [0.99, 4.88, 14.35], [2.14, 1.66, 12.71], [4.29, 7.29, 3.23], [8.07, 1.65, 1.87], [0.48, 6.76, 10.02], [3.49, 4.27, 11.02], [10.83, 7.88, 11.62], [1.96, 1.34, 1.61], [11.26, 14.47, 12.33], [5.61, 10.19, 10.55], [11.97, 5.37, 8.89], [9.56, 7.89, 14.16], [9.44, 11.1, 8.81], [5.16, 6.55, 14.18], [1.54, 9.33, 5.54], [2.36, 3.79, 2.9], [11.05, 13.46, 6.49], [7.47, 11.51, 6.76], [3.93, 10.19, 0.23], [8.77, 1.77, 6.09], [4.98, 13.6, 0.57], [12.6, 0.25, 1.24], [8.42, 3.87, 15.15]]}}, "density": {"method": "The volume that VASP's r²SCAN+rVV10 gave after the learned potential's quench.", "known_error": "It was about 4% under the measured density in 32 chalcogenide glasses and films.", "g_per_cm3": 5.73}, "thermal_conductivity": {"method": "Calculated by the harmonic theory of Allen and Feldman, in r²SCAN+rVV10 without spin, by our plane-wave PAW DFT code. That relaxed the cell's atoms again at its volume, to 0.003 eV/Å, and found its force constants by perturbation theory, at 300 eV and Γ. They were interpolated to 4×4×4 wavevectors. The long-ranged forces of the Born charges are left out in this cell, where the filled and empty levels at that k-point, which may be a defect's, lie within 0.5 eV, and the levels there are smeared by 0.05 eV. A mode's diffusivity sums its couplings to the others by the heat flux, and we gave that sum's delta function a Gaussian's standard deviation of 0.26 meV, which is four spacings of the lower half of the modes. The modes have Bose–Einstein statistics, and the structure is frozen at every temperature. Anharmonicity, the long free paths of sound waves, any electrons' heat and a film's interfaces are left out.", "known_error": "It usually reads low, and it failed its check on changes. For about 35 chalcogenide glasses and films at room temperature, it gave a median of about 0.75 of the measured value, and 0.6 to 1.15 for eight in ten. Most bulk selenides read about 0.7, as did Ge₂Sb₂Te₅, the best-measured film, while one laboratory's films and two Te-rich glasses mostly read high. It followed the changes among bulk Ge–Ga–Se glasses, but among like tellurides it did worse than assuming none. Other temperatures are unchecked, and many such glasses soften or crystallise below 600 K.", "cautions": ["Some of these results are doubtful; see the notes after them."], "at_300_k_w_per_m_k": 0.141, "along_x_y_and_z_at_300_k_w_per_m_k": [0.15, 0.145, 0.128], "by_temperature_w_per_m_k": {"100 K": 0.134, "150 K": 0.138, "200 K": 0.14, "250 K": 0.141, "300 K": 0.141, "400 K": 0.142, "500 K": 0.142, "600 K": 0.142}, "notes_on_the_results": {"cautions": ["In this cell, some interpolated modes away from Γ are imaginary, and are left out."]}}, "run_times": ["r²SCAN+rVV10 relaxation, perturbation theory and Allen–Feldman sums in our DFT code (100 atoms): 3,390 s on 16 vCPUs (AMD EPYC)."]}